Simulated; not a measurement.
{"fragment": "ScCp2Cl", "formula": "ScC10H10Cl", "covered_by": "CH3*, 14 in the cell, or 6.9 a nm²", "abbreviations": {"Cp": "cyclopentadienyl, C5H5"}, "face": "Al₃Sc(111)", "about": "Part of a network of reactions for the thermal atomic layer deposition of Al3Sc on itself. The slab was cut from the crystal at rev-vdW-DF2's lattice (a = 4.094 Å), and is 7.3 Å thick, with its lowest 50% of atoms held and Al and Sc outermost. In rev-vdW-DF2 it had the lowest surface energy of 9 endings of 5 low-index faces that aren't polar, each in its smallest cell, at chemical potentials midway between those of the film's equilibria with its two neighbouring solids. In rev-vdW-DF2's tests of this slab with Cl, CO and an adatom, a finer k-mesh than the energies' moved an energy of adsorption by up to 0.03 eV (2.3%), a wider cell (where the site was the same) by 0.04 eV (2.8%), and more held layers by 0.11 eV (7.6%), where the percentages are of those energies' mean size.", "method": "Plane-wave PAW DFT in our DFT code. rev-vdW-DF2 made the structures and vibrations, from starts that learned potentials proposed, and r²SCAN+rVV10, optB88-vdW and RPBE are single points on those structures. optB88-vdW is close kin to rev-vdW-DF2, so their agreement shows little. RPBE has no dispersion, so it binds large fragments too weakly, to the slab and to each other. A star marks what is adsorbed. Energies are electronic, with no zero-point energy unless they say so. PET-MAD ran with D3 dispersion. The slab is Al84Sc28, with its lowest 56 atoms held, in a cell of 2.03 nm² by 27.5 Å, with a dipole correction. Its k-mesh is 2×2 shifted for structures and 2×2 shifted for energies, which are extrapolated from a Gaussian smearing of 0.2 eV. Each energy had a search for lower electronic states. rev-vdW-DF2's also tested for a magnet, and the other methods have spin only where it found one. In a bond or a structure the slab's atoms are marked (s) and the layer's (l), and z is from the slab's highest atom under the layer alone. Atoms count as bonded within 1.22 times the sum of their covalent radii plus 0.1 Å, and hollows of different stacking aren't told apart. Wavenumbers are with the slab held still, so by the reduced mass the stretch of a bond to one of its atoms is too low, by up to about half where that atom is much the lighter. The layer is held still too, so the stretch of a heavy atom's bond to one of its light atoms can be several times too low. The layer's copies are spectators, and whatever the equation names is added to them. Every structure has that same count, which stay whole on the slab but are arranged anew, and its energy is taken against the layer alone, as its own search arranged it, which needn't be the lowest way. What is added can squeeze the spectators into the rest of a small cell, which can cost more than on a wide face at this coverage. Only a metal atom that is added, bare or in a complex, may bond to spectators, and not if one of its ligands is their like. Any other bond to one counts as another species, and so as another step. Whether such a layer would form, or last at a process's temperature, isn't tested here.", "the_layer_alone_in_rev-vdW-DF2": {"copies_by_their_bonds": {"C to 1 Al and 1 Sc": 14}}, "known_errors": ["Against 9 binding energies of H, O and small molecules on Ru, Rh and Ir, derived from measurements, the mean absolute error was 0.33 eV (29% of the mean size) in rev-vdW-DF2, 0.49 (43%) in r²SCAN+rVV10, 0.33 (29%) in optB88-vdW and 0.29 (25%) in RPBE. In rev-vdW-DF2, all of them were too strong. RPBE's error is mostly that of NH₃ and two alkanes, which it binds too weakly or not at all. In rev-vdW-DF2, 7 differences between them of over 0.2 eV (0.61 on average) were 25% off, and 100% had the right sign. So rev-vdW-DF2 missed our pass mark (0.2 eV and 25%, with differences under 50% off and 85% right in sign). Trends between faces are barely tested. No measured case had a halogen, a precursor or a large ligand, or was on Mo or a compound.", "In all 26 whole reactions that were checked against tabulated enthalpies (of metal halides, carbonyls and RuO₄), all four methods put the way from the gaseous precursor to the film too far uphill, by a mean 1.6 to 1.9 eV a molecule (47% to 57% of the mean size). Their spread doesn't show this error, and how it's shared among the steps is unknown.", "That check is of clean faces. Among spectators only two values were checked, water's binding among O on Ru and CO's barrier to burning among O on Rh (with 0.44 of a layer, against the measured 0.5), and the mean absolute error was 0.18 eV (20% of the mean size) in rev-vdW-DF2, 0.33 (37%) in r²SCAN+rVV10, 0.18 (21%) in optB88-vdW and 0.27 (30%) in RPBE. These are too few for a pass.", "A lower arrangement may exist. A fragment that is no step's reactant has seldom had such a start.", "Of 161 random states and tops on covered faces, a search twice as long from another seed found one lower by over 0.1 eV for 29 (18%), by 1.12 eV at most, and only a higher one for 25. It found one for 1 of the 2 that had none.", "In 14 random cases with no spin in the narrower cells, VASP's r²SCAN+rVV10 gave the saddles' heights over their two ends within 0.008 eV of this program's on average (1.0% of their mean size), and 0.04 eV at worst."], "search": "The learned potential PET-MAD relaxed 56 starts, and then 48 changes to the lowest. The starts brought the free molecule down onto the layer or into a hole in it, or took its poses from the clean face, so a lower form may lie behind a barrier. Another learned potential relaxed the lowest again. DFT relaxed 4 of the proposed structures.", "reaction": "ScCp2Cl(g) → ScCp2Cl*", "its_energy_eV": {"covered": {"rev-vdW-DF2": -0.77, "r²SCAN+rVV10": -0.84, "optB88-vdW": -1.0, "RPBE": 0.53, "range": "1.53 eV, 195% of their mean size (0.23 eV without RPBE)", "signs": "differ, but only by RPBE's"}, "clean": {"rev-vdW-DF2": -1.4, "r²SCAN+rVV10": -1.41, "optB88-vdW": -1.51, "RPBE": -0.16}}, "rise_from_the_clean_face_eV": {"rev-vdW-DF2": 0.62, "r²SCAN+rVV10": 0.57, "optB88-vdW": 0.51, "RPBE": 0.69, "range": "0.18 eV, 30% of their mean size (0.11 eV without RPBE)", "signs": "agree"}, "in_rev-vdW-DF2": {"bonded": "it lies clear of the slab", "bonded_on_the_clean_face": "Cl to 1 Sc", "bonds_to_the_slab_Å": "none, and the nearest contact is 3.36 Å", "own_bonds_Å": {"Sc1–C2": 2.5, "Sc1–C4": 2.52, "C2–C4": 1.42, "Sc1–C6": 2.5, "C4–C6": 1.42, "Sc1–C8": 2.49, "C6–C8": 1.42, "Sc1–C10": 2.48, "C2–C10": 1.42, "C8–C10": 1.42, "Sc1–C12": 2.52, "Sc1–C14": 2.51, "C12–C14": 1.42, "Sc1–C16": 2.5, "C14–C16": 1.42, "Sc1–C18": 2.48, "C16–C18": 1.42, "Sc1–C20": 2.5, "C12–C20": 1.42, "C18–C20": 1.42, "Sc1–Cl22": 2.42}, "bader_charge_e": -0.08, "bader_charges_e": {"Sc1": 1.73, "C2": -0.13, "C4": -0.17, "C6": -0.15, "C8": -0.14, "C10": -0.14, "C12": -0.17, "C14": -0.16, "C16": -0.14, "C18": -0.14, "C20": -0.13, "Cl22": -0.71}, "work_function_eV": {"the_layer_alone": 3.52, "with_it": 3.7}, "wavenumbers_cm-1": "17 28 47 55 69 83 86 91 131 142 163 220 231 249 250 304 350 372 597 602 606 608 763 774 774 784 787 800 832 832 833 836 873 881 885 889 1008 1009 1013 1015 1050 1056 1058 1061 1127 1128 1250 1253 1357 1361 1363 1365 1429 1430 1431 1434 3063 3080 3126 3130 3131 3134 3149 3155 3158 3160", "to_the_nearest_spectators_Å": ["H13–H(l) 2.29", "H5–H(l) 2.31", "H13–H(l) 2.53"], "structure_Å": "Sc1 0.00 0.00 4.83; C2 -0.76 -2.38 4.91; H3 -1.71 -2.62 4.43; C4 0.52 -2.41 4.30; H5 0.74 -2.73 3.28; C6 1.47 -1.98 5.26; H7 2.54 -1.89 5.10; C8 0.78 -1.70 6.47; H9 1.22 -1.37 7.40; C10 -0.60 -1.95 6.25; H11 -1.40 -1.80 6.97; C12 1.33 2.02 4.11; H13 1.53 2.21 3.05; C14 2.16 1.26 4.98; H15 3.10 0.77 4.71; C16 1.58 1.29 6.27; H17 1.99 0.83 7.16; C18 0.38 2.04 6.19; H19 -0.32 2.22 7.01; C20 0.23 2.49 4.86; H21 -0.61 3.07 4.48; Cl22 -2.36 0.51 4.71; H(l) -0.41 2.94 2.06; H(l) 2.43 -1.47 2.35; H(l) 1.01 4.50 2.11"}, "notes": ["ScCp2Cl* is bound differently on the clean face (Cl to 1 Sc), so the two faces' values are of unlike states."], "run_times": ["a search for a fragment's layers with the learned potential PET-MAD (224 atoms): 5,656 s on 16 vCPUs (AMD EPYC).", "anneals by molecular dynamics, and relaxations with a learned potential, and not DFT (168 atoms): 98 s on one shared H100.", "relaxations with a learned potential, and not DFT, 2 runs (168 to 190 atoms): 2 s each on one shared H100.", "rev-vdW-DF2 relaxation of a slab in our DFT code, 8 runs (168 to 190 atoms): 112 to 5,538 s each on 16 vCPUs (AMD EPYC, Intel Xeon).", "rev-vdW-DF2 single point on a slab in our DFT code, with a search for lower electronic states, 4 runs (168 to 190 atoms): 73 to 343 s each on 16 vCPUs (AMD EPYC, Intel Xeon).", "a search for a fragment's poses with the learned potential PET-MAD (134 atoms): 1,449 s on 16 vCPUs (Intel Xeon).", "a search for a fragment's poses among spectators with the learned potential PET-MAD (190 atoms): 894 s on 16 vCPUs (AMD EPYC).", "r²SCAN+rVV10 single point on a slab in our DFT code, with a search for lower electronic states, 2 runs (168 to 190 atoms): 152 to 270 s each on 16 vCPUs (AMD EPYC, Intel Xeon).", "optB88-vdW single point on a slab in our DFT code, with a search for lower electronic states, 2 runs (168 to 190 atoms): 72 to 111 s each on 16 vCPUs (AMD EPYC, Intel Xeon).", "RPBE single point on a slab in our DFT code, with a search for lower electronic states, 2 runs (168 to 190 atoms): 35 to 51 s each on 16 vCPUs (AMD EPYC, Intel Xeon).", "rev-vdW-DF2 force constants of an adsorbate by finite differences in our DFT code, 4 runs (190 atoms): 950 to 3,300 s each on 16 vCPUs (AMD EPYC, Intel Xeon)."]}